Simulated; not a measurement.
{"formula": "CaIr2In5", "space_group": "Immm", "property": "electric field gradients and quadrupole couplings", "method": {"name": "r²SCAN", "program": "dft", "known_error": "These runs use's own PAW data, which differ from the ground state's."}, "notes": ["The gradients are for atoms at rest. Vzz is the tensor's principal value of largest size. A coupling is the size of eQVzz/h, for the isotope's tabulated quadrupole moment Q (Stone, IAEA, INDC(NDS)-0833, 2021). A site's number counts its element's sites in the structure's order.", "Spin–orbit coupling is left out, which can move the gradients at and beside Ir and In. In our tests it moved some heavy elements' by next to nothing, and Bi's in Bi₂Se₃ by over half.", "At Ca, In1 and In2, a coarser mesh of k-points may change the gradient by up to a quarter, or by 0.04 × 10²¹ V/m² where it is small."], "values": {"sites": {"Ca": {"Vzz_1e21_V_per_m2": 3.14, "asymmetry": 0.39, "isotope": "43Ca", "quadrupole_coupling_size_MHz": 3.1, "highest_NQR_line_MHz": 0.654}, "Ir": {"Vzz_1e21_V_per_m2": 14.6, "asymmetry": 0.5, "Vzz_axis": "along a", "isotope": "191Ir", "quadrupole_coupling_size_MHz": 289, "highest_NQR_line_MHz": 150}, "In1": {"Vzz_1e21_V_per_m2": -30.2, "asymmetry": 0.06, "isotope": "115In", "quadrupole_coupling_size_MHz": 565, "highest_NQR_line_MHz": 94.1}, "In2": {"Vzz_1e21_V_per_m2": -9.66, "asymmetry": 0.42, "isotope": "115In", "quadrupole_coupling_size_MHz": 180, "highest_NQR_line_MHz": 29.6}}}, "structure": {"cell": {"a": 4.1, "b": 8.085, "c": 10.927}, "sites": [["Ca", "2a", 0, 0, 0], ["Ir", "4j", 0.5, 0, 0.2604], ["In", "2d", 0.5, 0, 0.5], ["In", "8l", 0, 0.2045, 0.3498]], "relaxed_in": "r²SCAN", "starting_structure": "a guess, made by putting other elements into a known structure and scaling its cell"}, "ground_state": {"method": "r²SCAN", "program": "dft", "energy_above_hull_meV_per_atom": 75, "magnetic_order": "none"}, "notes_on_the_results": {"notes": ["By Löwdin's projections in the DFT code, Ir's d orbitals hold 8.28 electrons, and dxy + dx²−y² − (dxz + dyz)/2 − dz² is −0.07, with z along the axis of Vzz. These counts move charge from anions to cations, so they compare only between sites with like neighbours, and to about 0.03 electron. A positive imbalance makes Vzz more positive, but uneven p orbitals, which aren't counted, often outweigh it.", "The gradient at Ir is less sure than the known error says."]}, "run_times": {"this_property": ["r²SCAN single point with electric field gradients (8 atoms, 2,304 k-points): 1.9 min on 4 vCPUs (Intel Xeon).", "r²SCAN single point with electric field gradients on a coarser k-mesh as a check (8 atoms, 1,080 k-points): 63 s on 4 vCPUs (Intel Xeon).", "r²SCAN single point (8 atoms, 540 k-points): 26 s on 4 vCPUs (AMD EPYC).", "Together these used 14 vCPU-minutes."]}}